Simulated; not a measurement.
{"title": "Dissociative adsorption, on bare W(110): RuO₄ dissociates at its bond to O", "sort": "dissociative adsorption", "process": "Steps of this sort occur in chemical vapour and atomic layer deposition. These molecules and this surface are one of many combinations that were calculated for comparison, and need not be a working process.", "equation": "RuO₄ → RuO₃* + O*", "notation": "A star marks what is bound to the surface.", "surface": "bare W(110)", "molecules": ["RuO₄, ruthenium tetroxide"], "series": [{"series": "on several surfaces: RuO₄ dissociates at its bond to O", "what_changes": "the surface", "here": "bare W(110)"}], "method": {"slab": "The slab was cut from the bulk crystal, with 4 atomic layers. The lowest 2 are held at the bulk's places. The cell has r²SCAN+rVV10's own lattice constants. For this record DFT relaxed all but the 32 held atoms of the slab's 64 (W₆₄), in a periodic cell of 10.95 by 10.95 Å at 109° (1.13 nm²) that is 25 Å high.", "dft": "Plane-wave PAW DFT in our DFT code, with a cutoff of 540 eV (around which the plane waves fade out), a 3×3 mesh of k-points centred on Γ, Gaussian smearing of 0.2 eV and a dipole correction. Each gas is one molecule in a box, at the same cutoff. Structures were converged on r²SCAN+rVV10's own forces, to 0.03 eV/Å unless a doubt says otherwise, by our optimiser, in which a learned potential only chooses the next point. Each energy is then a single point with a search for lower electronic states, magnetic ones included. The values in rev-vdW-DF2 and RPBE are such single points on r²SCAN+rVV10's structures, and not those methods' own minima or saddles. RPBE has no dispersion term, so can put a state that dispersion binds, as it does a large adsorbed molecule, far too high.", "search": "Paths were searched with the potential PET-MAD (PET-MAD-S 1.6, learned from r²SCAN without spin), with D3(BJ) added. From 8 choices of reacting atoms it relaxed 273 poses with the bonds half made, tried to climb from 37 of them to saddles, and drove the bonds from 20 other starts, and found 14 paths, repeats included. The choices were of these sorts: over one W atom; with the molecule's Ru brought to a W atom bonded to ten W, and its O to a W atom bonded to ten W; with only the ligand brought to a W atom bonded to ten W. A second learned potential made 182 further searches for saddles and relaxed 200 poses of the adsorbed gas. 7 of the lowest paths were then tried in DFT. The record gives one that runs downhill from the gas if there is one, and otherwise the lowest, preferring those without side reactions. Each saddle has a negative curvature in DFT, and was followed down on both sides. A lower path, or another reaction altogether, may exist. Any barrier between the gas and the path's start wasn't searched for in DFT.", "zero_point_terms": "They are harmonic, from the vibrations of 6 atoms at and around the reacting bonds, with all the others held. Each is for r²SCAN+rVV10's own states, and needn't suit a method whose value is between others.", "warnings": "The optimiser's points go through the program's interface for dynamics, which can warn of a trajectory's energy whenever the search jumps to an unrelated structure. A real change of electronic state at a given structure shows against its single point, and is then listed as a doubt."}, "known_errors": ["This sort of step missed our check against measurements. Against 10 barriers from the gas to the dissociation of H₂, CH₄ and NH₃ on elemental metals, derived from experiments, r²SCAN+rVV10 was off by 0.34 eV on average (55% of their mean size), and too low in 9. Of 24 differences over 0.3 eV between those cases, r²SCAN+rVV10 had the right sign in 24, and was off by 0.26 eV (35%) on average. Most of the references are for a rigid face, where ours relaxes. That of H₂ on Ru is on the way in from the gas, where ours is a later saddle. No precursor was checked.", "In 97 random steps of this kind, searched with one potential, a second search with twice the tries found a path more than 0.1 eV lower, or one with no barrier, in 16, where barriers averaged 0.9 eV. Three slower ones hadn't ended, and neither search can find a mechanism that wasn't among its routes.", "On our structures, mostly of non-metals, VASP's single points repeated 133 of r²SCAN+rVV10's barriers to 0.008 eV on average (1% of their mean size), and 159 reaction energies to 0.012 eV (1%). A finer k-mesh moved such values by under 0.01 eV on average (under 1%), and by 0.17 eV at most.", "Energies are electronic ones, extrapolated to no smearing, with no zero-point, thermal or entropy terms and no spin–orbit coupling. They hold for this slab and coverage, and the slab's size wasn't varied for this case."], "doubts": ["Some of these results are doubtful; see the notes after them."], "reacting_bonds": {"site_and_mechanism": "over one W atom", "bonds_to_break": ["Ru65–O66"], "pairs_that_the_search_drew_together": ["Ru65–W52", "O66–W52"]}, "outcome": "One saddle was found on the path.", "values": [{"quantity": "barrier, for a later part of the step, with further reactions", "definition": "The energy of the saddle less that of the path's start. It isn't that of the equation as written, since other bonds have changed too (in the path's start, W51–O69, W52–O69, W55–O67, W58–O68, W59–Ru65, W59–O67, W59–O68, W60–Ru65 and 5 more formed, and Ru65–O67, Ru65–O68 and Ru65–O69 parted).", "eV": null, "withheld_because": ["What the step parts has already parted in the path's start, and lies closer again at the saddle. So the path doesn't climb from the step's reactant, and that saddle may be a later rearrangement's."]}, {"quantity": "saddle's energy from the gas, for a later part of the step", "definition": "The energy of the saddle less that of the reactants apart. It's negative where the saddle lies below the gas's level.", "eV": null, "withheld_because": ["What the step parts has already parted in the path's start, and lies closer again at the saddle. So the path doesn't climb from the step's reactant, and that saddle may be a later rearrangement's."]}, {"quantity": "reverse barrier, for a part of the step, with further reactions", "definition": "The energy of the saddle less that of the path's end. It isn't that of the equation as written, since other bonds have changed too (in the path's end, W51–O69, W52–O69, W59–O68, W63–Ru65, W63–O68, W63–O69 and W64–Ru65 formed, and Ru65–O68 and Ru65–O69 lengthened by over a fifth).", "eV": null, "withheld_because": ["What the step parts has already parted in the path's start, and lies closer again at the saddle. So the path doesn't climb from the step's reactant, and that saddle may be a later rearrangement's."]}, {"quantity": "reaction energy, with further reactions", "definition": "The energy of the path's end less that of the reactants apart. It's negative where the step releases energy. The product is the minimum in which this path ends, and may not be the lowest. It isn't that of the equation as written, since other bonds have changed too (in the path's end, W51–O69, W52–O69, W59–O68, W63–Ru65, W63–O68, W63–O69 and W64–Ru65 formed, and Ru65–O68 and Ru65–O69 lengthened by over a fifth).", "eV": {"r²SCAN+rVV10": -9.65, "rev-vdW-DF2": -8.7, "RPBE": -6.97}, "agreement": "The slab's 2 methods with dispersion agree on the sign, and span 0.95 eV, or 10% of r²SCAN+rVV10's value. RPBE, without dispersion, has the same sign as r²SCAN+rVV10.", "zero_point_term_to_add_eV": {"r²SCAN+rVV10": -0.03}}], "notes": ["In the potential, 6 of the 14 paths that were found reached the product with no saddle.", "No rate is given, since the barrier or the vibrations that were calculated don't support one.", "In rev-vdW-DF2 the atoms' moments differ much from r²SCAN+rVV10's in the path's start.", "In RPBE the atoms' moments differ much from r²SCAN+rVV10's in the path's start."], "states": {"about": "All of these are r²SCAN+rVV10's, unless a key names another method. An atom's number is its place in the cell, and a bonded neighbour is any atom within about 1.3 times the sum of the covalent radii, which at a saddle can be a mere contact. Energies count from the surface before the step, with any arriving gas far away. An imaginary wavenumber is from DFT's curvature along a direction that the optimiser's model gave, so its size is a lower limit. Atoms' moments are Hirshfeld's. Where a molecule has no bound empty level, its LUMO is a state of its box. A d band's centre is taken from 10 eV below the Fermi level to 5 eV above. The dipole is the whole cell's, and is positive where its positive end is on top.", "in_order": [{"state": "the surface before the step", "is": "a minimum", "bonded_neighbours_Å": {"W52": "10 W at 2.68 to 3.16"}, "bader_charges_e": {"W52": -0.06}, "work_function_eV": 4.99, "d_band_centres_from_the_fermi_level_eV": {"W52": -0.2}, "dipole_e_Å": 0.06}, {"state": "the arriving gas", "is": "a molecule of RuO₄", "lengths_Å": {"Ru65–O66": 1.68}, "bonded_neighbours_Å": {"Ru65": "O69 1.68, O66 1.68, O68 1.68, O67 1.68", "O66": "Ru65 1.68"}, "bader_charges_e": {"Ru65": 2.42, "O66": -0.61}, "homo_lumo_gap_eV": {"r²SCAN+rVV10": 3.5}}, {"state": "the path's start", "is": "a minimum", "energy_eV": -12.54, "lengths_Å": {"Ru65–O66": 3.33, "Ru65–W52": 4.36, "O66–W52": 2.03}, "bonded_neighbours_Å": {"W52": "O66 2.03, O69 2.07, 10 W at 2.65 to 3.20", "Ru65": "O67 2.37, W64 2.39, W59 2.52, W60 2.64, W63 2.85", "O66": "W52 2.03, W49 2.04, W64 2.06"}, "bader_charges_e": {"W52": 0.65, "Ru65": -0.18, "O66": -1.14, "sum over the atoms from the gas": -4.8}, "moments_muB": {"cell": 1.03, "W52": 0.0, "Ru65": 1.0, "O66": 0.01}, "work_function_eV": 4.56, "dipole_e_Å": 0.32, "other_bonds_since_the_reactants": "W49–O66, W51–O69, W52–O69, W55–O67, W58–O68, W59–Ru65, W59–O67, W59–O68 and 7 more formed, and Ru65–O67, Ru65–O68 and Ru65–O69 parted"}, {"state": "the saddle", "is": "a saddle", "energy_eV": -8.66, "lengths_Å": {"Ru65–O66": 2.61, "Ru65–W52": 2.92, "O66–W52": 2.04}, "imaginary_wavenumber_per_cm": 148, "bonded_neighbours_Å": {"W52": "O66 2.04, O69 2.18, 10 W at 2.72 to 3.26, Ru65 2.92", "Ru65": "O67 1.69, O68 2.06, O69 2.08, W64 2.43, W63 2.82, W52 2.92", "O66": "W49 1.93, W52 2.04"}, "bader_charges_e": {"W52": 0.66, "Ru65": 1.02, "O66": -1.09, "sum over the atoms from the gas": -3.0}, "moments_muB": {"cell": 0.71, "W52": -0.03, "Ru65": 0.37, "O66": 0.02}, "work_function_eV": 5.37, "dipole_e_Å": -0.18, "other_bonds_since_the_reactants": "W49–O66, W51–O69, W52–O69, W59–O68, W63–Ru65, W63–O68, W63–O69 and W64–Ru65 formed, and Ru65–O68 and Ru65–O69 lengthened by over a fifth"}, {"state": "the path's end", "is": "a minimum", "energy_eV": -9.65, "lengths_Å": {"Ru65–O66": 3.49, "Ru65–W52": 2.82, "O66–W52": 2.07}, "bonded_neighbours_Å": {"W52": "O66 2.07, O69 2.12, 10 W at 2.77 to 3.25, Ru65 2.82", "Ru65": "O67 1.68, O68 2.08, O69 2.11, W64 2.43, W52 2.82, W63 2.89", "O66": "W53 2.03, W49 2.03, W52 2.07"}, "bader_charges_e": {"W52": 0.72, "Ru65": 0.86, "O66": -1.16, "sum over the atoms from the gas": -3.24}, "work_function_eV": 5.31, "dipole_e_Å": -0.15, "other_bonds_since_the_reactants": "W49–O66, W51–O69, W52–O69, W53–O66, W59–O68, W63–Ru65, W63–O68, W63–O69 and 1 more formed, and Ru65–O68 and Ru65–O69 lengthened by over a fifth"}]}, "structures": {"about": "Positions in Å of the reacting groups and the atoms that hold them, with the vacuum along +z. The slab is periodic in its plane, so two bonded atoms may be printed a cell apart. The minima and saddles are r²SCAN+rVV10's.", "the path's start": "W49 3.64 5.17 12.68; W51 5.51 -0.02 12.65; W52 4.63 2.57 12.70; W53 6.41 5.17 12.61; W55 8.19 -0.01 12.70; W58 0.91 -2.60 12.69; W59 -0.07 -0.09 12.67; W60 -0.88 2.56 12.75; W63 2.70 0.06 12.86; W64 1.82 2.77 12.74; Ru65 0.80 1.46 14.46; O66 3.32 3.56 13.90; O67 -1.45 0.91 13.97; O68 1.30 -1.08 13.95; O69 4.21 0.93 13.89", "the saddle": "W49 3.67 5.18 12.75; W51 5.51 -0.03 12.68; W52 4.59 2.58 12.75; W53 6.42 5.16 12.62; W55 8.22 0.01 12.64; W58 0.90 -2.61 12.61; W59 0.02 0.01 12.76; W60 -0.94 2.60 12.63; W63 2.73 -0.10 12.71; W64 1.71 2.67 12.59; Ru65 2.56 1.87 14.72; O66 4.04 3.94 14.17; O67 1.71 2.67 15.94; O68 1.45 0.20 14.26; O69 4.22 0.84 14.00", "the path's end": "W49 3.60 5.22 12.63; W51 5.52 -0.05 12.67; W52 4.52 2.57 12.85; W53 6.37 5.12 12.70; W55 8.23 0.00 12.65; W58 0.90 -2.63 12.60; W59 0.04 0.01 12.75; W60 -0.91 2.60 12.65; W63 2.73 -0.10 12.70; W64 1.76 2.72 12.63; Ru65 2.57 1.91 14.78; O66 4.93 4.32 13.88; O67 2.12 2.89 16.06; O68 1.53 0.18 14.27; O69 4.19 0.81 13.99"}, "notes_on_the_results": {"doubts": ["Off the path, the search met a minimum at -11.03 eV in r²SCAN+rVV10, in which bonds have already changed (W49–Ru65, W49–O69, W51–O67, W52–O67, W53–Ru65, W53–O68, W53–O69, W54–O69 and 4 more formed, and Ru65–O66, Ru65–O67, Ru65–O68 and Ru65–O69 parted). So there may be an easier way, and no value counts from it.", "At the path's start Ru65–O66 parted already. No saddle was located for that, and one may lie higher.", "By the path's start, W51–O69, W52–O69, W55–O67, W58–O68, W59–Ru65, W59–O67, W59–O68, W60–Ru65 and 5 more formed, and Ru65–O67, Ru65–O68 and Ru65–O69 parted too. The equation doesn't show that, and the energies include it.", "A lower electronic state turned up at the path's start, and was relaxed there. The path itself was followed in a higher one.", "Another proposed path, which might be lower, came to nothing in DFT. It reacted in another way first.", "The relaxation of the path's start ran out of steps, with a largest force of 0.07 eV/Å.", "The single point of the saddle has a force of 0.19 eV/Å, where the run that made its structure had 0.02. That run had no spin, and the single point has moments."]}, "run_times": ["search for the step's paths with the learned potential PET-MAD and D3(BJ) (69 atoms): 2,699 s on 16 vCPUs (AMD EPYC).", "first guesses at the step's saddles with the learned potential PET-MAD and D3(BJ) (69 atoms): 204 s on 16 vCPUs (Intel Xeon).", "searches for saddles and their ends with a learned potential, and not DFT, 3 runs (69 atoms): 31 to 97 s each on one shared H100.", "turning groups about their bonds, with no energies: 2 s on 4 vCPUs (AMD EPYC).", "relaxations with a learned potential, and not DFT, 2 runs (69 atoms): 33 to 39 s each on one shared H100.", "checks of the proposed structures with the learned potential PET-MAD and D3(BJ), 2 runs (69 atoms): 20 to 123 s each on 8 vCPUs (AMD EPYC).", "r²SCAN+rVV10 relaxation in our DFT code, with the learned potential PET-MAD choosing the steps, 6 runs (64 to 69 atoms): 88 to 1,065 s each on 16 vCPUs (AMD EPYC, Intel Xeon).", "r²SCAN+rVV10 single point in our DFT code, with a search for lower electronic states, 9 runs (64 to 69 atoms): 462 to 1,814 s each on 16 vCPUs (AMD EPYC).", "r²SCAN+rVV10 relaxation of a molecule in our DFT code, with the learned potential PET-MAD choosing the steps (5 atoms): 27 s on 8 vCPUs (AMD EPYC).", "r²SCAN+rVV10 single point of a molecule in our DFT code, with a search for lower electronic states (5 atoms): 46 s on 8 vCPUs (AMD EPYC).", "r²SCAN+rVV10 search for saddles and their ends in our DFT code, with the learned potential PET-MAD choosing the steps (69 atoms): 30,131 s on 16 vCPUs (AMD EPYC).", "r²SCAN+rVV10 relaxation in our DFT code, with the learned potential PET-MAD choosing the steps, 2 runs (69 atoms): 1,655 to 3,957 s each on 32 vCPUs (AMD EPYC).", "r²SCAN+rVV10 single point in our DFT code, with a search for lower electronic states (69 atoms): 429 s on 32 vCPUs (Intel Xeon).", "search for the lowest product with the learned potential PET-MAD and D3(BJ) (69 atoms): 209 s on 16 vCPUs (AMD EPYC).", "rev-vdW-DF2 single point of a molecule in our DFT code, with a search for lower electronic states (5 atoms): 16 s on 8 vCPUs (AMD EPYC).", "RPBE single point of a molecule in our DFT code, with a search for lower electronic states (5 atoms): 10 s on 8 vCPUs (AMD EPYC).", "rev-vdW-DF2 single point in our DFT code, with a search for lower electronic states (64 atoms): 321 s on 16 vCPUs (AMD EPYC).", "RPBE single point in our DFT code, with a search for lower electronic states (64 atoms): 256 s on 16 vCPUs (AMD EPYC).", "rev-vdW-DF2 single points on 3 structures in our DFT code, with a search for lower electronic states (69 atoms): 1,208 s on 32 vCPUs (AMD EPYC).", "RPBE single points on 3 structures in our DFT code, with a search for lower electronic states (69 atoms): 740 s on 32 vCPUs (Intel Xeon).", "r²SCAN+rVV10 force constants by finite differences in our DFT code, 3 runs (64 to 69 atoms): 177 to 1,934 s each on 16 vCPUs (AMD EPYC).", "r²SCAN+rVV10 force constants by finite differences in our DFT code (5 atoms): 113 s on 8 vCPUs (AMD EPYC).", "r²SCAN+rVV10 force constants by finite differences in our DFT code (69 atoms): 3,851 s on 32 vCPUs (Intel Xeon)."]}